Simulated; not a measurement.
{"title": "Cl₂ breaking its Cl–Cl bond, on bare rutile SnO₂(110)", "sort": "an etchant's dissociation", "process": "chemical etching, by neutral molecules or atoms in a vacuum, with no ions, light or solvent", "equation": "the surface + Cl₂(g) → Cl (on 1 O) + Cl (on 1 Sn)", "notation": "A star marks an atom that is bound to the rest of the solid, a dot a dangling bond, and (g) one molecule or atom in the gas.", "surface": "bare rutile SnO₂(110).", "molecules": ["Cl₂, chlorine"], "series": [{"series": "A molecule breaks one of its bonds on a bare surface (the surface: bare rutile SnO₂(110))", "what_changes": "the etchant", "here": "Cl₂"}, {"series": "A molecule breaks one of its bonds on a bare surface (the etchant: Cl₂)", "what_changes": "the surface and its site", "here": "bare rutile SnO₂(110)"}], "method": {"slab": "The slab was cut from the bulk crystal, with 4 trilayers, of which the lowest 2 are held. Its back is bare and relaxed. For this record DFT relaxed all but the 72 held atoms of the slab's 144 (Sn₄₈O₉₆), in a periodic cell of 11.71 by 11.71 Å at 70° (1.29 nm²) that is 27.5 Å high. The cell's sides and the held atoms' places were set beforehand, with our DFT code, another plane-wave PAW code.", "dft": "Plane-wave PAW DFT in VASP 6.6.1, with a cutoff of 500 eV, the Γ point alone, Gaussian smearing of 0.01 eV and a dipole correction. Each gas is one molecule in a box, at the same cutoff. The PAW datasets are VASP's Cl_h, O_GW_new and Sn_d, whose projectors are applied in real space on slabs. Structures were converged on r²SCAN+rVV10's own forces, to 0.03 eV/Å unless a doubt says otherwise, by our optimiser, in which a learned potential only chooses the next point. Each energy is then a single point from a fresh start, with its total moment held at a whole number. Where a closed shell on a slab had orbitals that polarise easily, or a narrow gap, a start with opposed moments was tried too, and a triplet if that won, if the gap was narrow or, in r²SCAN+rVV10, if one atom had filled and empty levels close together. A molecule with a small gap was tried at other total moments. Other methods began from r²SCAN+rVV10's moments, and on a slab kept an open shell's total. The lowest state is given, and that search can miss a lower one. The values in HSE06-D3(BJ), rev-vdW-DF2 and RPBE are such single points on r²SCAN+rVV10's structures, and not those methods' own minima or saddles. RPBE has no dispersion term, so can put a state that dispersion binds, as it does a large adsorbed molecule, far too high. Short launches in RPBE start each run, seed its spins, and print the charges of r²SCAN+rVV10's orbitals, which they then hold still. Their energies and forces, of which VASP can warn, aren't used. HSE06's exact exchange is on VASP's coarser grid (PRECFOCK = Fast), which by an estimate puts about 1% of such cases off by 0.02 to 0.05 eV, or over 10% of a small value.", "search": "Paths were searched with the potential PET-MAD (PET-MAD-S 1.6, learned from r²SCAN without spin), with D3(BJ) added. From 1 choice of reacting atoms it relaxed 95 poses with the bonds half made, tried to climb from 1 of them to saddles, and drove the bonds from 10 other starts, and found 11 paths, repeats included. 4 of the lowest paths were then tried in DFT. The record gives one that runs downhill from the gas if there is one, and otherwise the lowest, preferring those without side reactions. Each saddle has a negative curvature in DFT, and was followed down on both sides. A lower path, or another reaction altogether, may exist. Any barrier between the gas and the path's start wasn't searched for in DFT. Beside those counts, a second search from 22 new starts, with another learned potential, offered DFT two further paths. The lowest product was sought from poses of the whole gas, and then by 206 relaxations in another learned potential, with the fragments set down at random sites or as in like cases' products. DFT relaxed 2 of the forms that those searches gave. The times that are listed leave out those searches' runs on the potentials.", "zero_point_terms": "They are harmonic, from the vibrations of 11 atoms at and around the reacting bonds, with all the others held. DFT's are from central differences of 0.03 Å, which soften the turning of an X–H, so that a free H₂'s or HF's reads up to about 200i cm⁻¹. "}, "known_errors": ["This sort of step hasn't been checked against measurements. Where 17 saddles from the same search were set against experiments, mostly for small molecules on silicon and metals, r²SCAN+rVV10's energy from the gas was off by 0.38 eV on average (70% of their mean size), and too low in 16. These checks, and any counts of repeated searches, are from calculations in our DFT code, another code. The quickest 26 of 28 steps that were searched afresh in both codes had the same sort of outcome, though in one a search found only a part of the path. Their r²SCAN+rVV10 barriers and other energies differed by a mean 0.018 eV (under 2%), and by at most 0.05 eV but for two reaction energies (0.13 and 0.28 eV), whose searches probably found different products. The other 2 weren't compared.", "In a random 44 steps with a whole barrier, a harder search from another seed moved that by a mean 0.04 eV (3%), and lowered no highest saddle by over 0.05 eV, but in two it found only a barrier 0.3 or 0.5 eV (5 or 48%) higher. Of eight with a partial or stray path, it lowered one by 1.05 eV (75% of those barriers' mean). Of 11 with no barrier, it gave a saddle in one. ", "Energies are electronic ones, extrapolated to no smearing, with no zero-point, thermal or entropy terms and no spin–orbit coupling. They hold for this slab and coverage, and the slab's size wasn't varied for this case.", "The usual search tries only some starts, at nearby pairs of sites, so for a dissociation it can miss a much easier route, such as an attack from another side or by a farther atom."], "doubts": ["Binding on this face changes with the number of layers. On the bare slab, split water is bound about 0.1 eV (6%) more weakly than with five or six."], "reacting_bonds": {"mechanism_searched": "One Cl–Cl bond parts. The halves were drawn towards open atoms of the surface, but are free to end anywhere, or to part further.", "site_and_mechanism": "with Cl drawn to Sn and Cl to O", "bonds_to_break": ["Cl145–Cl146"], "pairs_that_the_search_drew_together": ["Sn115–Cl145", "O139–Cl146"]}, "outcome": "One saddle was found on the path.", "values": [{"quantity": "barrier", "definition": "The energy of the saddle less that of the path's start.", "eV": {"r²SCAN+rVV10": 0.11, "HSE06-D3(BJ)": 0.22, "rev-vdW-DF2": 0.12, "RPBE": 0.29}, "agreement": "The slab's 3 methods with dispersion span 0.11 eV, or 100% of r²SCAN+rVV10's value.", "zero_point_term_to_add_eV": {"r²SCAN+rVV10": -0.01}}, {"quantity": "saddle's energy from the gas", "definition": "The energy of the saddle less that of the reactants apart. It's negative where the saddle lies below the gas's level.", "eV": {"r²SCAN+rVV10": -0.77, "HSE06-D3(BJ)": -0.5, "rev-vdW-DF2": -0.67, "RPBE": 0.25}, "agreement": "The slab's 3 methods with dispersion agree on the sign, and span 0.27 eV, or 35% of r²SCAN+rVV10's value. RPBE, without dispersion, has the opposite sign to r²SCAN+rVV10.", "zero_point_term_to_add_eV": {"r²SCAN+rVV10": 0.02}}, {"quantity": "reverse barrier", "definition": "The energy of the saddle less that of the path's end.", "eV": {"r²SCAN+rVV10": 0.68, "HSE06-D3(BJ)": 0.94, "rev-vdW-DF2": 0.46, "RPBE": 0.57}, "agreement": "The slab's 3 methods with dispersion span 0.48 eV, or 71% of r²SCAN+rVV10's value.", "zero_point_term_to_add_eV": {"r²SCAN+rVV10": -0.01}}, {"quantity": "adsorption energy", "definition": "The energy of the path's start less that of the reactants apart. It's negative where the gas binds, before it reacts. Only places near the reacting sites were searched.", "eV": {"r²SCAN+rVV10": -0.88, "HSE06-D3(BJ)": -0.71, "rev-vdW-DF2": -0.8, "RPBE": -0.04}, "agreement": "The slab's 3 methods with dispersion agree on the sign, and span 0.17 eV, or 19% of r²SCAN+rVV10's value. RPBE, without dispersion, has the same sign as r²SCAN+rVV10.", "zero_point_term_to_add_eV": {"r²SCAN+rVV10": 0.03}}, {"quantity": "reaction energy", "definition": "The energy of the path's end less that of the reactants apart. It's negative where the step releases energy. The product is the minimum in which this path ends, and may not be the lowest.", "eV": {"r²SCAN+rVV10": -1.45, "HSE06-D3(BJ)": -1.44, "rev-vdW-DF2": -1.13, "RPBE": -0.32}, "agreement": "The slab's 3 methods with dispersion agree on the sign, and span 0.32 eV, or 22% of r²SCAN+rVV10's value. RPBE, without dispersion, has the same sign as r²SCAN+rVV10.", "zero_point_term_to_add_eV": {"r²SCAN+rVV10": 0.03}}], "rate_constants": {"about": "log₁₀ of rates in s⁻¹ over one saddle at one site, by harmonic transition-state theory. Each takes its method's energies, and r²SCAN+rVV10's quantum vibrations of the atoms that the zero-point terms cover, with those under 50 cm⁻¹ raised to that. The spread is that of the methods with dispersion. It isn't the whole error, since tunnelling, other paths, anharmonic motion and the other atoms' entropy are left out. None is given where a barrier is too low for the theory, or from a molecule that the method binds by under 3kT. They haven't been checked against measurements, and aren't rates of growth or etching.", "tables": [{"of": "From the gas over the saddle. It's for a free site and an ideal gas at 1 Torr, and holds while adsorbed molecules mostly desorb again. None is given where they would mostly fill the site.", "rates": [{"celsius": 600, "log10_per_second": {"r²SCAN+rVV10": null, "HSE06-D3(BJ)": 4.4, "rev-vdW-DF2": null, "RPBE": 0.1}}]}, {"of": "From the path's start over the saddle. The molecule can desorb instead, so this doesn't rank gases by how readily they react.", "rates": [{"celsius": 25, "log10_per_second": {"r²SCAN+rVV10": 10.4, "HSE06-D3(BJ)": 8.6, "rev-vdW-DF2": 10.2, "RPBE": null}, "spread_in_decades": 1.8}, {"celsius": 250, "log10_per_second": {"r²SCAN+rVV10": 11.2, "HSE06-D3(BJ)": 10.2, "rev-vdW-DF2": 11.1, "RPBE": null}, "spread_in_decades": 1.0}, {"celsius": 600, "log10_per_second": {"r²SCAN+rVV10": 11.6, "HSE06-D3(BJ)": 11.0, "rev-vdW-DF2": 11.5, "RPBE": null}, "spread_in_decades": 0.6}]}, {"of": "Backwards from the path's end over the saddle.", "rates": [{"celsius": 25, "log10_per_second": {"r²SCAN+rVV10": 0.8, "HSE06-D3(BJ)": -3.6, "rev-vdW-DF2": 4.5, "RPBE": 2.6}, "spread_in_decades": 8.1}, {"celsius": 250, "log10_per_second": {"r²SCAN+rVV10": 5.7, "HSE06-D3(BJ)": 3.2, "rev-vdW-DF2": 7.8, "RPBE": 6.8}, "spread_in_decades": 4.6}, {"celsius": 600, "log10_per_second": {"r²SCAN+rVV10": 8.3, "HSE06-D3(BJ)": 6.8, "rev-vdW-DF2": 9.6, "RPBE": 8.9}, "spread_in_decades": 2.8}]}]}, "notes": ["A separate search over sites and conformers found no product of this equation alone that lies more than 0.05 eV below this path's."], "states": {"about": "All of these are r²SCAN+rVV10's, unless a key names another method. An atom's number is its place in the cell, and a bonded neighbour is any atom within about 1.3 times the sum of the covalent radii, which at a saddle can be a mere contact. Energies count from the surface before the step, with any arriving gas far away. An imaginary wavenumber is from DFT's curvature along a direction that the optimiser's model gave, so its size is roughly a lower limit. A slab's gap and edges are those of the whole thin slab at its k-points, surface states and underside included, so they aren't the material's own. Where a molecule has no bound empty level, its LUMO is a state of its box. The dipole is the whole cell's, and is positive where its positive end is on top. Bader's charges are from VASP's smooth valence density, in basins that critic2 found, and in tests lay up to 0.23 e from those of our DFT code (about 6% of Si's, and 10% of H's). ", "in_order": [{"state": "the surface before the step", "is": "a minimum", "bonded_neighbours_Å": {"Sn115": "O103 1.99, O133 2.05, O138 2.05, O127 2.05, O132 2.05", "O139": "Sn126 1.98, Sn121 1.98"}, "bader_charges_e": {"Sn115": 2.49, "O139": -1.19}, "gap_eV": {"r²SCAN+rVV10": 1.41, "HSE06-D3(BJ)": 2.39}, "band_edges_from_the_vacuum_eV": {"r²SCAN+rVV10": {"highest_filled": -7.83, "lowest_empty": -6.43}, "HSE06-D3(BJ)": {"highest_filled": -8.66, "lowest_empty": -6.28}}, "dipole_e_Å": -0.03}, {"state": "the arriving gas", "is": "a molecule of Cl₂", "lengths_Å": {"Cl145–Cl146": 1.99}, "bonded_neighbours_Å": {"Cl145": "Cl146 1.99", "Cl146": "Cl145 1.99"}, "bader_charges_e": {"Cl145": 0.0, "Cl146": 0.0}, "homo_lumo_gap_eV": {"r²SCAN+rVV10": 3.5, "HSE06-D3(BJ)": 4.8}}, {"state": "the path's start", "is": "a minimum", "energy_eV": -0.88, "lengths_Å": {"Cl145–Cl146": 2.08, "Sn115–Cl145": 3.56, "O139–Cl146": 2.37}, "bonded_neighbours_Å": {"Sn115": "O103 2.03, O133 2.06, O138 2.06, O132 2.07, O127 2.07, Cl146 2.72", "O139": "Sn121 2.03, Sn126 2.03", "Cl145": "Cl146 2.08", "Cl146": "Cl145 2.08, Sn115 2.72"}, "bader_charges_e": {"Sn115": 2.5, "O139": -1.14, "Cl145": -0.07, "Cl146": 0.0, "sum over the atoms from the gas": -0.07}, "gap_eV": {"r²SCAN+rVV10": 1.43, "HSE06-D3(BJ)": 2.4}, "dipole_e_Å": 0.08, "other_bonds_since_the_reactants": "Sn115–Cl146 formed"}, {"state": "the saddle", "is": "a saddle", "energy_eV": -0.77, "lengths_Å": {"Cl145–Cl146": 2.19, "Sn115–Cl145": 2.92, "O139–Cl146": 2.14}, "bonded_neighbours_Å": {"Sn115": "O132 2.06, O127 2.06, O103 2.06, O133 2.07, O138 2.07, Cl146 2.84, Cl145 2.92", "O139": "Sn126 2.05, Sn121 2.05", "Cl145": "Cl146 2.19, Sn115 2.92", "Cl146": "Cl145 2.19, Sn115 2.84"}, "bader_charges_e": {"Sn115": 2.51, "O139": -1.07, "Cl145": -0.21, "Cl146": 0.01, "sum over the atoms from the gas": -0.2}, "gap_eV": {"r²SCAN+rVV10": 1.46, "HSE06-D3(BJ)": 2.41}, "dipole_e_Å": -0.01}, {"state": "the path's end", "is": "a minimum", "energy_eV": -1.45, "lengths_Å": {"Cl145–Cl146": 4.33, "Sn115–Cl145": 2.35, "O139–Cl146": 1.69}, "bonded_neighbours_Å": {"Sn115": "O132 2.08, O127 2.08, O138 2.10, O133 2.10, O103 2.12, Cl145 2.35", "O139": "Cl146 1.69, Sn121 2.16, Sn126 2.16", "Cl145": "Sn115 2.35", "Cl146": "O139 1.69"}, "bader_charges_e": {"Sn115": 2.47, "O139": -0.92, "Cl145": -0.57, "Cl146": 0.24, "sum over the atoms from the gas": -0.33}, "gap_eV": {"r²SCAN+rVV10": 1.33, "HSE06-D3(BJ)": 2.24}, "dipole_e_Å": -0.08}]}, "structures": {"about": "Positions in Å of the reacting groups and the atoms that hold them, with the vacuum along +z. The minima and saddles are r²SCAN+rVV10's. The slab is periodic in its plane, so two bonded atoms may be printed a cell apart.", "the path's start": "O103 9.76 2.78 15.38; Sn115 9.82 2.70 17.41; Sn121 13.03 0.93 17.68; Sn126 10.38 -0.93 17.68; O127 10.40 4.66 17.70; O132 7.78 2.82 17.69; O133 11.88 2.63 17.38; O138 9.17 0.74 17.37; O139 11.58 0.18 18.88; Cl145 9.28 3.43 20.85; Cl146 10.36 1.90 19.95", "the saddle": "O103 9.77 2.77 15.40; Sn115 9.79 2.74 17.46; Sn121 13.04 0.94 17.67; Sn126 10.37 -0.93 17.67; O127 10.41 4.70 17.58; O132 7.74 2.83 17.58; O133 11.85 2.64 17.45; O138 9.18 0.77 17.45; O139 11.70 0.00 18.92; Cl145 9.37 3.34 20.29; Cl146 10.61 1.57 19.91", "the path's end": "O103 9.79 2.75 15.44; Sn115 9.78 2.76 17.56; Sn121 13.10 0.98 17.58; Sn126 10.31 -0.97 17.58; O127 10.42 4.73 17.49; O132 7.70 2.83 17.49; O133 11.87 2.62 17.48; O138 9.18 0.74 17.48; O139 11.70 0.01 18.91; Cl145 9.83 2.69 19.91; Cl146 12.30 -0.85 20.23"}, "run_times": ["search for the step's paths with the learned potential PET-MAD and D3(BJ) (146 atoms): 2,484 s on 16 vCPUs (AMD EPYC).", "starts for a second search with the learned potential PET-MAD and D3(BJ) (146 atoms): 483 s on 8 vCPUs (AMD EPYC).", "searches for saddles and their ends with a learned potential, and not DFT (146 atoms): 24 s on one shared H100.", "single points on a second search's paths with the learned potential PET-MAD and D3(BJ) (146 atoms): 99 s on 4 vCPUs (AMD EPYC).", "r²SCAN+rVV10 relaxation in VASP, with the learned potential PET-MAD choosing the steps (144 atoms): 1,544 s on 16 vCPUs (AMD EPYC).", "r²SCAN+rVV10 single point in VASP, after a rough start in RPBE, 8 runs (144 to 146 atoms): 339 to 1,314 s each on 32 vCPUs (AMD EPYC, Intel Xeon).", "r²SCAN+rVV10 relaxation of a molecule in VASP, with the learned potential PET-MAD choosing the steps (2 atoms): 92 s on 8 vCPUs (AMD EPYC).", "r²SCAN+rVV10 single point of a molecule in VASP, after a rough start in RPBE (2 atoms): 130 s on 8 vCPUs (AMD EPYC).", "r²SCAN+rVV10 search for saddles and their ends in VASP, with the learned potential PET-MAD choosing the steps (146 atoms): 7,443 s on 32 vCPUs (AMD EPYC).", "r²SCAN+rVV10 relaxation in VASP, with the learned potential PET-MAD choosing the steps, 4 runs (146 atoms): 680 to 936 s each on 32 vCPUs (AMD EPYC, Intel Xeon).", "rev-vdW-DF2 single point of a molecule in VASP, after a rough start in RPBE (2 atoms): 137 s on 8 vCPUs (AMD EPYC).", "RPBE single point of a molecule in VASP, after a rough start in RPBE (2 atoms): 50 s on 8 vCPUs (AMD EPYC).", "HSE06-D3(BJ) single point of a molecule in VASP, after a rough start in RPBE (2 atoms): 31 s on 8 vCPUs (AMD EPYC).", "rev-vdW-DF2 single point in VASP, after a rough start in RPBE, 4 runs (144 to 146 atoms): 1,018 to 1,362 s each on 16 vCPUs (AMD EPYC, Intel Xeon).", "RPBE single point in VASP, after a rough start in RPBE, 4 runs (144 to 146 atoms): 662 to 1,093 s each on 16 vCPUs (AMD EPYC, Intel Xeon).", "HSE06-D3(BJ) single point in VASP, after a rough start in RPBE, 4 runs (144 to 146 atoms): 1,523 to 8,985 s each on 32 vCPUs (AMD EPYC).", "r²SCAN+rVV10 force constants by finite differences in VASP, 4 runs (144 to 146 atoms): 8,779 to 14,867 s each on 32 vCPUs (AMD EPYC).", "r²SCAN+rVV10 force constants by finite differences in VASP (2 atoms): 271 s on 8 vCPUs (AMD EPYC)."]}